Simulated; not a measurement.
{"formula": "Na2PdO3", "space_group": "C2/m", "property": "spin–orbit splittings at the band edges", "method": {"name": "r²SCAN with spin–orbit coupling", "program": "dft", "known_error": "In our tests on 11 semiconductors with no atom heavier than tellurium, r²SCAN's split-off energies were typically 5% under the measured ones (in Carrier and Wei, arXiv:cond-mat/0403409), while its gaps are usually too narrow, and its spin splittings have had only one test against measurement (Sakano et al., arXiv:1205.3005)."}, "notes": ["The bands, and so the gap, were made self-consistent with spin–orbit coupling, with no atom moved.", "The crystal has an inversion, which with time reversal keeps every level twofold, so no band's spins are split.", "Coordinates of k are in the reciprocal axes of the conventional cell.", "The remaining notes are on the crystal's structure and ground state.", "In our tests on compounds of Rh, Ir, Pd, Pt or Au with oxygen or a halogen, the gap in r²SCAN was typically 30 to 50% narrower than HSE06's, which may itself be too wide."], "structure": {"cell": {"a": 5.374, "b": 9.307, "c": 5.589, "beta": 108.99}, "sites": [["Na", "2a", 0, 0, 0], ["Na", "2d", 0, 0.5, 0.5], ["Na", "4g", 0, 0.3411, 0], ["Pd", "4h", 0, 0.167, 0.5], ["O", "4i", 0.2089, 0, 0.7098], ["O", "8j", 0.2478, 0.1817, 0.2905]], "relaxed_in": "r²SCAN", "starting_structure": "a calculated one from the Open Quantum Materials Database"}, "values": {"r²SCAN_gap_without_the_coupling_eV": 1.43, "r²SCAN_gap_with_the_coupling_eV": 1.43, "valence_top_at": "zone-boundary point k = (0, 1, 0)", "conduction_bottom_at": "near k = (0.21, 1, 0.33)", "valence_spin_splitting_meV": 0, "valence_spin_splitting_coefficient_α_eV_Å": 0, "conduction_spin_splitting_meV": 0, "conduction_spin_splitting_coefficient_α_eV_Å": 0}, "ground_state": {"method": "r²SCAN", "program": "dft", "energy_above_hull_meV_per_atom": 0, "magnetic_order": "none"}, "notes_on_the_results": {"notes": ["Without the coupling, neither edge is a threefold level that lies clear of the other bands, so no split-off energy is given."]}, "run_times": {"this_property": ["r²SCAN+SOC single point with band energies (12 atoms, 84 k-points, with a search for the band edges over many further k-points): 13 s on 16 vCPUs (AMD EPYC)."]}}